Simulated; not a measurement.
{"formula": "NaBaZrF7", "space_group": "Pnma", "property": "band gap", "method": {"name": "HSE06, without phonons or spin–orbit coupling, but for the values that name the coupling", "program": "dft"}, "notes": ["HSE06's band edges were sought on its k-mesh, at points where the ground state's bands lie at or near their edges, and where its own levels pointed to a narrower gap. So a place that symmetry doesn't fix is usually taken from those bands, and is only rough.", "Coordinates of k are in the reciprocal axes of the conventional cell."], "structure": {"cell": {"a": 9.064, "b": 5.539, "c": 11.132}, "sites": [["Na", "4c", 0.136, 0.25, 0.0543], ["Ba", "4c", 0.0278, 0.25, 0.6728], ["Zr", "4c", 0.2517, 0.25, 0.3596], ["F", "4c", 0.0203, 0.25, 0.3293], ["F", "8d", 0.0745, 0.5176, 0.8879], ["F", "8d", 0.1703, 0.0088, 0.4839], ["F", "8d", 0.2222, 0.0033, 0.2235]], "relaxed_in": "r²SCAN", "starting_structure": "a measured one from the Crystallography Open Database"}, "values": {"band_gap_eV": 8.56, "gap_type": "indirect", "valence_top_at": "near k = (0, 0.42, 0)", "conduction_bottom_at": "near k = (0.33, 0, 0)", "least_direct_gap_eV": 8.61, "least_direct_gap_at": "near k = (0.12, 0, 0)", "band_gap_with_spin_orbit_eV": 8.55}, "ground_state": {"method": "r²SCAN", "program": "dft", "energy_above_hull_meV_per_atom": 0, "band_gap_eV": 7.0, "magnetic_order": "none"}, "notes_on_the_results": {"notes": ["The gap with spin–orbit coupling is HSE06's, less the 0.01 eV that the coupling takes from the gap in r²SCAN on this structure."], "on_the_method": {"known_error": "In our tests on 19 halides to which it gave over 6 eV, HSE06 was 2 eV narrower than the measured gap on average."}}, "run_times": {"this_property": ["HSE06 single point with band energies (40 atoms, 8 k-points, bands at 7 k-points): 37 s on 16 vCPUs (AMD EPYC).", "r²SCAN+SOC single point with band energies (40 atoms, 16 k-points, with a search for the band edges over many further k-points): 60 s on 16 vCPUs (AMD EPYC).", "Together these used 26 vCPU-minutes.", "Of these, the runs added for a study of the band edges with spin–orbit coupling (methods run: r²SCAN+SOC) used 16 vCPU-minutes.", "A calculation may also rest on runs that weren't added for it."]}}